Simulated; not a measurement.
{"property": "binding of a point defect to a dislocation", "host": "SiC", "host_structure": "4H", "dislocation": "basal 90° Shockley partial", "burgers_vector": "1/3⟨1-100⟩, 1.78 Å long", "line": "⟨11-20⟩", "glide_plane": "(0001)", "core": "C core", "form": "glide set, with the double-period reconstruction", "defect": "Nb in place of Si", "series": ["Substitutes for Si, and its vacancy, at the basal 90° Shockley partial (C core; double period) in 4H-SiC, by defect", "Nb in place of Si at the dislocations of 4H-SiC, by dislocation"], "definition": "The defect's energy in the perfect crystal less that at its best place found at the core, each over the same cell without it, so that a positive value means attraction. The defect is defined by the atoms added and removed, and may take any shape. The main value has the Fermi level at the middle of each method's own gap, and on each side the charge that HSE06 makes stable there, among those found. The cores' own bands keep their filling.", "cell": "A periodic cell of 896 atoms, 12.3 Å long along the line, has two straight dislocations of opposite sign, joined by a ribbon of single Shockley stacking fault. Each lies 19 Å from the nearest other, and the cell was strained to cancel its mean stress, except along the line. The two cores are chemically unlike. One dislocation takes the defect.", "method": "Plane-wave PAW DFT in our DFT code, at 0 K, with no vibrations or spin–orbit coupling. Every run has a cutoff of 330 eV (the middle of its fade, and below the program's default for many elements) and Gaussian smearing of 0.01 eV. r²SCAN relaxed the structures, at its own lattice. The values in HSE06 and a dielectric-dependent r²SCAN hybrid (15.1% exact exchange, which is 1/ε∞ in r²SCAN) are single points on those. Each supercell's energy follows our DFT code's search for lower electronic states, magnetic ones included. The reference is a perfect supercell of 896 atoms with the same length along the line. Forces are under 0.02 eV/Å, at the k-point (¼, ¼, ¼). Charged cells have Kumagai and Oba's correction, with r²SCAN's static permittivity (a mean of 10.0), and the two cells are aligned by the potential at the atoms farthest from the cores. A charge counts only where our own test finds its carriers bound to the defect, and not spread through the cell or along a core. A carrier that only a hybrid's own relaxation would trap is missed.", "search": "At the core the learned potential PET-MAD made 64 relaxations, from unlike sites and from random leaps. At each charge of the main search another learned potential relaxed 44 starts. DFT relaxed 16 structures: the lowest of those and some sites picked for their strain or bonding, and at other charges its own lowest. The perfect crystal was searched likewise, with 6 in DFT.", "known_errors": "This kind of calculation missed its small check against measurements. In Si, r²SCAN binds neutral O 44% and neutral B 90% more strongly than measured, and neutral Au 53% more weakly, though measurements average over sites. A weaker check of sites, mostly against images of nitride alloys, passed with 9 of 10: in eight cases in GaN, AlN and diamond (four from one experiment) r²SCAN puts the solute on the observed side of the core, as its size alone would, and in GaN it picks the dislocation that gathers more Al, but not the one that gathers more Mg. Binding energies in other hosts, and the charge levels, are unchecked. In 15 repeats, a cell with 1.8 times the atoms changed r²SCAN's binding by 0.025 eV (3%) on average, and by up to 0.08 eV (20%) for a charged dopant in GaAs. In 5, a longer line changed it by 0.016 eV (1%) on average. In 29 random cases, two searches from different seeds, one twice as wide and neither with exchanges of atoms, gave main values within 0.05 eV in 25. For a vacancy and an interstitial in SiC they differed by 0.6 and 0.7 eV (19 and 66%). In 6 cases the energy at some charge differed by over 0.1 eV, so the other charges and the levels are less sure. On 67 bindings in 14 semiconductors, r²SCAN in VASP differed by 0.024 eV (2%) on average, and at most by 0.18 eV (43%), for Cu in InP. That leaves out five in which VASP ended in another spin state, and those in which it gave no value. In 58 tests of r²SCAN, PBEsol and RPBE on small cells, these settings gave forces within 0.5% of those at 600 eV with the default cores.", "doubts": ["Some of these results are doubtful; see the notes after them."], "charge": {"at_the_core": -1, "in_the_perfect_crystal": 1}, "binding_energy_eV": {"r²SCAN": 1.52, "HSE06": 1.14, "dielectric-dependent r²SCAN hybrid": 1.41}, "by_charge": {"+1": {"r²SCAN at the core": "4 C at 2.00–2.15 Å, 0.0 μB", "r²SCAN in the perfect crystal": "4 C at 2.02–2.04 Å, 0.0 μB", "binding_eV": {"r²SCAN": 0.94, "HSE06": 0.94}}, "0": {"r²SCAN at the core": "5 C at 1.93–2.39 Å, 1.0 μB", "r²SCAN in the perfect crystal": "4 C at 2.04–2.12 Å, 1.0 μB", "binding_eV": {"r²SCAN": 1.9, "HSE06": 1.61}}, "−1": {"r²SCAN at the core": "3 C at 1.87–2.32 Å, 0.0 μB", "r²SCAN in the perfect crystal": "4 C at 2.09–2.22 Å, 2.0 μB", "binding_eV": {"r²SCAN": 3.13, "HSE06": 2.91}}, "−2": {"r²SCAN at the core": "2 C at 1.87–2.14 Å, 1.0 μB, but not stable while the clean core is neutral, so the core itself may hold these carriers", "r²SCAN in the perfect crystal": "not calculated"}}, "charge_levels": {"about": "Transitions between the charges that count, in eV above the perfect crystal's valence edge, so with no shallow, hydrogen-like ones. HSE06 has only the charges that r²SCAN makes stable, or nearly so, in or near its gap, at the core or in the crystal. The core's are given only within the window in which the clean core stays neutral, as judged by the clean array's bands and by opening a bond to trap two carriers.", "r²SCAN": {"crystal's_gap": 2.61, "in_the_perfect_crystal": {"+1/0": 1.78, "0/−1": 2.43}, "window": [0.48, 2.4], "at_the_core": {"+1/0": 0.83, "0/−1": 1.2}, "binding_eV_with_the_Fermi_level_at_the_window's_ends": [0.94, 3.1]}, "HSE06": {"crystal's_gap": 3.14, "in_the_perfect_crystal": {"+1/0": 2.09, "0/−1": 2.82}, "window": [0.49, 2.91], "at_the_core": {"+1/0": 1.42, "0/−1": 1.52}, "binding_eV_with_the_Fermi_level_at_the_window's_ends": [0.94, 2.91]}}, "structures_in_r²SCAN": {"about": "Of the main states. Atoms are given in Å from the guest, with z along the line, and at the core y normal to (0001). The crystal's nearest neighbours are 1.89 Å apart. A Löwdin charge depends on its basis, and suits only a comparison of the two places.", "clean_core": {"period_ang": 6.16, "in_6.16_ang_of_line": {"rings_of_3_4_5_or_7_atoms": {"5": 4, "7": 8}, "atoms_without_their_four_usual_neighbours": {"C bonded to 1 C and 3 Si": 4}}, "shortest_and_longest_bonds_ang": {"Si–C": [1.82, 2.0], "C–C": [1.68, 1.69]}, "least_and_greatest_bond_angle_deg": [92, 136]}, "at_the_core": {"ang_from_the_core's_middle": 0.6, "side": "away from the extra half-plane (stretched)", "clean_site's_Voronoi_volume_percent_over_the_crystal's": 5.9, "clean_site's_neighbours": {"C": 4}, "electron's_potential_energy_at_the_clean_site_over_the_far_atoms'_eV": -0.14, "nearest_atoms": "3 C at 1.87–2.32 Å", "ang_off_its_site": 0.46, "host_atoms_that_moved_over_0.3_bonds": 1, "Lowdin_charge_e": 1.09, "moment_added_to_the_cell_muB": 0.0, "charge_correction_eV": 0.06, "atoms": ["Nb 0.00 0.00 0.00", "C -0.04 -0.77 1.70", "C -0.10 2.07 0.19", "C 2.20 -0.69 0.24", "C 0.58 -0.83 -2.13", "C -2.34 -0.59 0.16", "Si 0.06 -2.56 -1.53", "Si -0.01 -2.58 1.71", "Si -1.07 2.58 -1.37", "Si 1.76 2.57 0.23", "C -0.82 -3.11 0.10", "Si -0.54 0.07 3.18", "Si 2.99 0.01 -1.23", "Si -0.63 0.02 -3.18", "Si -1.06 2.61 1.73", "Si 2.78 -0.01 1.86"]}, "in_the_perfect_crystal": {"nearest_atoms": "4 C at 2.02–2.04 Å", "ang_off_its_site": 0.07, "host_atoms_that_moved_over_0.3_bonds": 0, "Lowdin_charge_e": 1.23, "moment_added_to_the_cell_muB": 0.0, "charge_correction_eV": 0.08, "atoms": ["Nb 0.00 0.00 0.00", "C 0.97 -0.60 1.67", "C 0.97 -0.60 -1.67", "C -1.93 -0.60 0.00", "C 0.00 2.04 0.00", "C 0.00 -3.04 0.00", "Si 0.91 -2.49 -1.57", "Si 0.91 -2.49 1.57", "Si -1.82 -2.49 0.00", "Si -0.01 0.07 -3.13", "Si -0.01 0.07 3.13", "Si -2.71 0.07 1.57", "Si -2.71 0.07 -1.57", "Si 2.72 0.07 1.56", "Si 2.72 0.07 -1.56", "Si -0.90 2.61 1.56", "Si -0.90 2.61 -1.56", "Si 1.81 2.61 0.00"]}}, "notes_on_the_results": {"doubts": ["Our DFT code warned of changed_orbitals in r²SCAN."]}, "run_times": ["r²SCAN relaxation of the host alone in the dipole's cell, with a search for lower electronic states, in our DFT code (896 atoms): 516 s on 32 vCPUs (AMD EPYC).", "a search of a defect's sites and shapes, with the learned potential PET-MAD, 2 runs (896 atoms): 344 to 379 s each on 16 vCPUs (AMD EPYC).", "r²SCAN relaxation of the defect in the dipole's cell, with a search for lower electronic states, in our DFT code, 16 runs (896 atoms): 44 to 250 s each on one H100.", "relaxations with a learned potential, and not DFT, 7 runs (896 atoms): 8 to 18 s each on one shared H100.", "r²SCAN relaxation of the host after the guest has left, in the dipole's cell, with a search for lower electronic states, in our DFT code, 3 runs (896 atoms): 35 to 39 s each on one H100.", "HSE06 single point of the defect in the dipole's cell, with a search for lower electronic states, in our DFT code, 5 runs (896 atoms): 93 to 119 s each on one H100.", "HSE06 single point of the host alone in the dipole's cell, with a search for lower electronic states, in our DFT code (896 atoms): 58 s on one H200.", "r²SCAN relaxation of carriers that the clean core traps, in the dipole's cell, with a search for lower electronic states, in our DFT code, 2 runs (896 atoms): 707 to 1,144 s each on 32 vCPUs (AMD EPYC).", "HSE06 single point of carriers that the clean core traps, in the dipole's cell, with a search for lower electronic states, in our DFT code (896 atoms): 91 s on one H200.", "dielectric-dependent r²SCAN hybrid single point of the defect in the dipole's cell, with a search for lower electronic states, in our DFT code (896 atoms): 175 s on one H100.", "dielectric-dependent r²SCAN hybrid single point of the host alone in the dipole's cell, with a search for lower electronic states, in our DFT code (896 atoms): 86 s on one H100.", "r²SCAN relaxation of the host alone in the perfect supercell, with a search for lower electronic states, in our DFT code (896 atoms): 455 s on 32 vCPUs (AMD EPYC).", "r²SCAN relaxation of the defect in the perfect supercell, with a search for lower electronic states, in our DFT code, 6 runs (896 atoms): 40 to 255 s each on one H100.", "HSE06 single point of the defect in the perfect supercell, with a search for lower electronic states, in our DFT code, 3 runs (896 atoms): 67 to 136 s each on one H100.", "HSE06 single point of the host alone in the perfect supercell, with a search for lower electronic states, in our DFT code (896 atoms): 61 s on one H200.", "dielectric-dependent r²SCAN hybrid single point of the defect in the perfect supercell, with a search for lower electronic states, in our DFT code (896 atoms): 91 s on one H100.", "dielectric-dependent r²SCAN hybrid single point of the host alone in the perfect supercell, with a search for lower electronic states, in our DFT code (896 atoms): 88 s on one H100."]}